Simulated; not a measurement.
{"formula": "ZrRhIrIn", "space_group": "F-43m", "property": "plasma frequency and Fermi velocity", "method": {"name": "r²SCAN", "program": "The DFT code and BoltzTraP2 26.3.1", "known_error": "In our tests on 28 metals, its plasma frequencies missed the measured ones by 13% in the median and were mostly too high, most of all in the magnets Fe and FeSn, at 1.7 and 2.6 times the measured."}, "notes": ["BoltzTraP2 interpolated the bands from 256 irreducible k-points. The sums over the Fermi surface are at 300 K, without spin–orbit coupling. The plasma frequency is Drude's, unscreened. All electrons are taken to have one mean free path λ, which isn't calculated. Correlations that make electrons heavier are left out.", "These are the figures of the magnetic order that is given, and can change much with that order.", "The remaining notes are on the crystal's structure and ground state.", "The magnetic orders were compared without spin–orbit coupling, which is strong on Rh, and can change which is lowest."], "caution": "The crystal's structure or ground state is in some doubt; see the notes after the results.", "structure": {"cell": {"a": 6.492}, "sites": [["Zr", "4a", 0, 0, 0], ["Rh", "4c", 0.25, 0.25, 0.25], ["Ir", "4d", 0.75, 0.75, 0.75], ["In", "4b", 0.5, 0.5, 0.5]], "relaxed_in": "r²SCAN", "starting_structure": "a calculated one from the Alexandria database"}, "values": {"plasma_frequency_eV": 4.13, "rms_fermi_velocity_1e5_m_per_s": 3.97, "resistivity_times_mean_free_path_1e-16_ohm_m2": 12.8, "spin_polarisation_of_current_percent": 27}, "ground_state": {"method": "r²SCAN", "program": "dft", "energy_above_hull_meV_per_atom": 39, "magnetic_order": "ferromagnetic", "kind_of_order_is_decided_in_this_method": false}, "notes_on_the_results": {"notes": ["The mean plasma frequency is 3.29 eV for the majority spin and 2.49 eV for the minority spin, which add in squares. In these sums the two spins have 0.25 and 0.45 states per eV and atom, with root-mean-square velocities of 5.27 and 2.99 × 10⁵ m/s. With one relaxation time, the current's spin polarisation is 27%, in favour of the majority spin.", "The remaining notes are on the crystal's structure and ground state.", "The crystal lies 39 meV per atom above another structure of this formula, one from Alexandria in space group I-4m2.", "The magnetic order is undecided, since the lowest states are too close to rank with confidence. DFT often gives a metal weak moments that the real one lacks, so this one's may not be real."]}, "run_times": {"this_property": ["r²SCAN single point with band energies, 3 runs (4 atoms, 3,456 k-points, spin-polarised): from 23 s (bands at 47 k-points) to 45 s (bands at 256 k-points) on 4 vCPUs (AMD EPYC), summing to 92 s.", "r²SCAN single point with band energies, 2 runs (4 atoms, 3,456 k-points, bands at 320 k-points, spin-polarised): 15 s each on 16 vCPUs (AMD EPYC).", "BoltzTraP2, band interpolation and Boltzmann transport, 3 runs (4 atoms, 8 bands): from 7 s (104 irreducible k-points) to 8 s (256 irreducible k-points) on 4 vCPUs (AMD EPYC), summing to 23 s.", "Together these used 16 vCPU-minutes."]}}